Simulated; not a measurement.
{"material": "amorphous SiO₂/largely crystalline HfO₂ with an oxide layer of 50% Be and 50% Mg", "family": "dipole layers between amorphous silica and largely crystalline hafnia", "design": {"dopant": "Mg", "codopant": "Be", "share": 50}, "added_cations_1e14_per_cm2": {"Be": 3.63, "Mg": 3.63}, "method": "Learned potentials made this structure. NEP89 quenched the two films, and PET-MAD relaxed them, and then, with every mass set to 25 u, melted the middle of the stack at 5000 K, held it at 3200 K for 4.5 ps, cooled it to 1400 K in 9 ps and then to 100 K, and relaxed it. r²SCAN at 500 eV (PAW, Γ point, dipole correction) then relaxed it for up to 12 steps, towards 0.12 eV/Å. Atoms tagged 0 stayed where the potentials put them, and those tagged 2 moved as one body. The undoped stacks' and crystalline oxides' values were calculated beforehand in the DFT code, with the same PAW files. A threshold shift is the vacuum step of a blank, which is the same stack with a layer of HfO₂, less this stack's.", "check_against_measurements": "This method missed its check: for six elements, differences between mean shifts were 0.32 V off, where 0.25 was allowed and predicting no change gives 0.44. That supports a large change's direction, and not its size. The other quantities are unchecked. No measured shift was compared for Be.", "limits": "There is no silicon channel, gate metal or fixed charge, and the layer was put at the interface by hand. The potentials have no explicit long-range electrostatics. PET-MAD's energies favour large dipoles more than r²SCAN's do, so it probably exaggerates differences between layers. The slab's free faces can set its gap. The melt's height is fixed by an assumed volume for each oxide, which the added thickness mostly repeats.", "note": "This is one small glass. Its step scatters from glass to glass by 0.6 to 1.2 V, depending on the layer, so only the mean of many is a prediction. A state's shares are as the DFT code divides it among the atoms, and another division would give other shares.", "zero_of_the_shifts": "The blank only adds HfO₂ to HfO₂, which should shift nothing, yet its vacuum step lies 0.26 ± 0.05 V from that of the stack with no layer, for an unknown cause. So the zero of these shifts is unsure by about that much, and those from the blank were mostly more negative than the measured ones. This layer's mean shift is negative from the blank and positive from the stack with no layer, so the calculation doesn't show which way it moves a threshold.", "threshold_shift_of_all_cells_V": {"mean": -0.134, "standard_error": 0.073, "cells": 125, "mean_from_the_stack_with_no_layer": 0.137}, "r2SCAN": {"vacuum_step_hafnia_less_silica_eV": -1.18, "slab_gap_eV": 4.322, "highest_filled_state_shares": {"Si": 0.03, "O": 0.95, "Hf": 0.0, "Mg": 0.02, "Be": 0.0}, "lowest_empty_state_shares": {"Si": 0.01, "O": 0.38, "Hf": 0.61, "Mg": 0.0, "Be": 0.0}, "threshold_shift_V": -0.903, "largest_force_left_eV_per_angstrom": 0.054, "dopants": {"Be": {"effective_coordination_number": 3.22, "oxygen_bond_angstrom": 1.582, "share_of_its_oxygens_on_Si": 0.42, "share_of_its_oxygens_on_Hf": 0.67}, "Mg": {"effective_coordination_number": 4.22, "oxygen_bond_angstrom": 2.013, "share_of_its_oxygens_on_Si": 0.56, "share_of_its_oxygens_on_Hf": 0.75}}, "Si_O_Si_bridges": 41, "oxygens_on_one_Si": 14, "O_O_bonds": 0}, "structure_from_the_learned_potentials": {"cell_angstrom": [10.5, 10.5, 28.0], "elements": "Si Si Si O O Si O Si O O O O O Si O Si O Si O O O Si O O Si O O O O O Si Si Si O Si Si O Si O O O O Si O Si O O O O O Si Si O O O Si Si O O O Si O O Si O O O O O O O O Hf O O O Hf O O O O O O O O O O O Hf Hf O O O O Hf O Hf Hf Hf Hf Hf O O O O Hf O Hf O Hf Hf O O O O Hf O O Hf O Hf Hf Hf O O Hf Hf O Hf Hf O O O O Hf O O O O O O O O O Mg O O Be Be Be O O Mg O Mg Be O Mg O O", "tags": "1000001001111010101000100000111111001100000110100011111111101111011010001222122122122221111112211121212112121222112111222112211122122121112212211111111111111111", "positions_angstrom": [[6.565, 3.637, 12.802], [4.351, 6.326, 8.952], [2.448, 8.462, 8.104], [2.838, 4.144, 6.263], [7.627, 9.33, 5.406], [5.653, 1.527, 7.853], [5.127, 0.779, 9.207], [7.677, 0.293, 6.1], [6.146, 0.677, 6.534], [0.083, 3.429, 12.894], [5.418, 4.565, 13.351], [3.868, 6.596, 10.5], [6.234, 2.046, 13.026], [7.079, 5.138, 6.206], [5.731, 10.301, 13.979], [1.261, 4.443, 6.513], [1.53, 3.965, 10.756], [0.442, 7.311, 6.454], [4.547, 9.219, 10.805], [1.574, 8.473, 6.72], [0.241, 3.421, 5.712], [9.214, 2.897, 6.028], [7.968, 3.592, 13.718], [8.537, 1.519, 5.369], [8.112, 7.9, 6.036], [5.745, 7.101, 8.794], [7.882, 7.853, 7.657], [10.353, 6.924, 7.905], [9.467, 4.171, 9.98], [7.85, 9.99, 11.506], [0.065, 7.592, 9.376], [9.193, 10.037, 10.689], [8.368, 4.992, 10.868], [0.438, 6.238, 10.195], [7.291, 6.694, 8.646], [4.309, 4.074, 6.942], [4.5, 7.568, 12.882], [3.776, 7.908, 11.472], [3.362, 9.729, 8.451], [4.557, 2.524, 7.254], [8.149, 4.062, 5.644], [8.451, 0.153, 7.518], [8.473, 1.536, 8.386], [9.424, 8.621, 9.852], [3.905, 10.42, 9.838], [7.405, 5.312, 7.798], [1.408, 8.483, 9.323], [3.285, 7.091, 8.018], [7.002, 2.208, 8.456], [9.685, 7.836, 5.601], [7.801, 7.641, 16.29], [9.362, 4.362, 13.424], [7.927, 6.347, 10.082], [2.016, 5.219, 13.195], [9.043, 5.473, 12.281], [0.19, 8.232, 15.299], [1.181, 9.286, 12.555], [9.158, 0.928, 9.762], [3.706, 7.087, 15.375], [4.376, 4.826, 8.376], [1.582, 3.891, 12.391], [7.106, 4.046, 11.285], [0.549, 8.319, 13.733], [0.505, 4.675, 9.688], [0.984, 4.418, 8.133], [3.038, 0.796, 10.861], [0.057, 10.008, 11.654], [9.368, 2.627, 7.626], [8.511, 0.505, 15.044], [7.318, 6.586, 5.471], [1.026, 5.926, 5.876], [5.529, 4.662, 6.016], [0.671, 9.788, 18.385], [3.802, 6.376, 20.808], [6.289, 1.13, 22.567], [3.802, 9.876, 20.81], [6.547, 2.846, 18.411], [6.332, 6.377, 20.61], [1.084, 6.372, 20.632], [5.273, 4.524, 18.976], [6.288, 4.628, 22.565], [3.49, 1.123, 22.628], [5.141, 1.047, 18.948], [8.729, 8.124, 22.631], [1.044, 4.623, 22.588], [6.289, 8.133, 22.56], [9.059, 2.87, 20.816], [2.573, 2.645, 12.937], [6.713, 10.049, 18.482], [3.791, 7.723, 17.369], [5.107, 8.302, 18.849], [10.466, 4.683, 19.096], [7.541, 2.906, 16.365], [6.331, 9.884, 20.606], [2.341, 6.374, 22.211], [7.403, 8.186, 17.792], [0.912, 6.401, 18.297], [9.059, 4.202, 16.698], [10.176, 1.121, 21.111], [6.851, 1.358, 15.066], [7.582, 9.875, 22.195], [2.88, 2.984, 17.976], [1.086, 9.875, 20.63], [9.226, 10.22, 17.541], [2.846, 5.929, 18.019], [2.341, 2.872, 22.211], [5.159, 2.833, 16.901], [10.174, 4.621, 21.113], [5.311, 6.143, 17.123], [7.582, 6.374, 22.198], [2.341, 9.874, 22.212], [9.058, 9.872, 20.814], [7.811, 4.44, 18.48], [3.815, 9.524, 16.17], [6.334, 2.873, 20.608], [0.946, 2.969, 18.443], [2.101, 0.541, 17.647], [7.769, 1.272, 18.781], [7.582, 2.871, 22.197], [3.489, 8.124, 22.627], [4.92, 4.626, 21.092], [3.981, 4.484, 17.128], [6.681, 6.138, 18.509], [1.086, 2.868, 20.629], [3.804, 2.875, 20.812], [4.943, 8.605, 14.602], [3.956, 1.14, 17.197], [6.577, 7.831, 15.29], [4.919, 8.128, 21.089], [4.921, 1.126, 21.091], [9.067, 8.382, 15.576], [1.045, 8.125, 22.588], [8.728, 4.621, 22.629], [9.806, 4.92, 14.865], [10.175, 8.124, 21.113], [9.88, 2.436, 17.243], [10.493, 1.152, 19.104], [10.24, 7.981, 18.953], [1.045, 1.125, 22.588], [8.731, 1.12, 22.63], [2.081, 8.294, 18.192], [9.059, 6.373, 20.819], [3.488, 4.625, 22.626], [3.189, 4.244, 15.27], [6.309, 0.261, 12.163], [8.133, 6.13, 16.746], [2.053, 10.49, 13.273], [9.336, 10.143, 15.998], [9.211, 1.215, 18.079], [3.141, 2.858, 14.497], [0.78, 7.0, 16.119], [0.548, 9.701, 15.934], [3.927, 5.679, 13.837], [6.078, 0.304, 16.708], [1.316, 5.27, 15.164], [2.581, 1.155, 12.279], [2.241, 8.323, 11.796], [2.192, 0.04, 15.282], [0.732, 4.583, 16.951], [3.343, 1.599, 15.312]]}, "structure_after_r2SCAN": {"cell_angstrom": [10.5, 10.5, 28.0], "elements": "Si Si Si O O Si O Si O O O O O Si O Si O Si O O O Si O O Si O O O O O Si Si Si O Si Si O Si O O O O Si O Si O O O O O Si Si O O O Si Si O O O Si O O Si O O O O O O O O Hf O O O Hf O O O O O O O O O O O Hf Hf O O O O Hf O Hf Hf Hf Hf Hf O O O O Hf O Hf O Hf Hf O O O O Hf O O Hf O Hf Hf Hf O O Hf Hf O Hf Hf O O O O Hf O O O O O O O O O Mg O O Be Be Be O O Mg O Mg Be O Mg O O", "tags": "1000001001111010101000100000111111001100000110100011111111101111011010001222122122122221111112211121212112121222112111222112211122122121112212211111111111111111", "positions_angstrom": [[6.515, 3.52, 12.58], [4.351, 6.326, 8.952], [2.448, 8.462, 8.104], [2.838, 4.144, 6.263], [7.627, 9.33, 5.406], [5.653, 1.527, 7.853], [5.132, 0.787, 9.205], [7.677, 0.293, 6.1], [6.146, 0.677, 6.534], [0.073, 3.294, 12.741], [5.447, 4.512, 13.166], [3.872, 6.587, 10.483], [6.124, 1.952, 12.737], [7.079, 5.138, 6.206], [5.826, 10.252, 13.831], [1.261, 4.443, 6.513], [1.536, 3.91, 10.651], [0.442, 7.311, 6.454], [4.613, 9.257, 10.773], [1.574, 8.473, 6.72], [0.241, 3.421, 5.712], [9.214, 2.897, 6.028], [7.928, 3.319, 13.529], [8.537, 1.519, 5.369], [8.112, 7.9, 6.036], [5.745, 7.101, 8.794], [7.882, 7.853, 7.657], [10.353, 6.924, 7.905], [9.459, 4.163, 9.918], [7.844, 9.948, 11.43], [0.068, 7.58, 9.373], [9.198, 10.029, 10.646], [8.347, 4.952, 10.806], [0.425, 6.227, 10.199], [7.291, 6.694, 8.646], [4.309, 4.074, 6.942], [4.594, 7.548, 12.764], [3.835, 7.927, 11.407], [3.362, 9.729, 8.451], [4.557, 2.524, 7.254], [8.149, 4.062, 5.644], [8.451, 0.153, 7.518], [8.473, 1.536, 8.386], [9.425, 8.615, 9.81], [3.902, 10.432, 9.809], [7.405, 5.312, 7.798], [1.408, 8.47, 9.317], [3.285, 7.091, 8.018], [7.002, 2.208, 8.456], [9.685, 7.836, 5.601], [7.864, 7.491, 16.016], [9.323, 4.15, 13.336], [7.936, 6.346, 10.077], [1.99, 5.157, 13.041], [8.971, 5.328, 12.27], [0.232, 8.085, 15.11], [1.208, 9.263, 12.454], [9.177, 0.937, 9.748], [3.705, 7.074, 15.152], [4.376, 4.826, 8.376], [1.566, 3.812, 12.272], [7.08, 3.98, 11.101], [0.601, 8.213, 13.56], [0.49, 4.672, 9.659], [0.984, 4.418, 8.133], [2.989, 0.766, 10.802], [0.073, 9.993, 11.587], [9.368, 2.627, 7.626], [8.648, 0.446, 14.751], [7.318, 6.586, 5.471], [1.026, 5.926, 5.876], [5.529, 4.662, 6.016], [0.751, 9.613, 18.093], [3.908, 6.186, 20.506], [6.395, 0.939, 22.266], [3.908, 9.685, 20.508], [6.652, 2.756, 18.126], [6.437, 6.186, 20.309], [1.19, 6.182, 20.33], [5.327, 4.376, 18.677], [6.394, 4.437, 22.263], [3.595, 0.932, 22.326], [5.31, 0.888, 18.654], [8.835, 7.934, 22.329], [1.149, 4.432, 22.286], [6.395, 7.942, 22.259], [9.164, 2.679, 20.514], [2.578, 2.593, 12.802], [7.028, 10.031, 18.181], [3.87, 7.565, 17.142], [5.215, 7.853, 18.635], [10.467, 4.466, 18.748], [7.721, 2.817, 16.222], [6.437, 9.693, 20.305], [2.446, 6.183, 21.909], [7.442, 8.086, 17.485], [1.028, 6.221, 18.073], [9.227, 4.094, 16.688], [10.282, 0.93, 20.809], [7.015, 1.359, 14.79], [7.688, 9.684, 21.894], [3.077, 2.79, 17.763], [1.191, 9.684, 20.328], [9.161, 10.097, 17.286], [2.949, 5.788, 17.778], [2.446, 2.681, 21.909], [5.294, 2.704, 16.559], [10.279, 4.43, 20.812], [5.374, 5.956, 16.755], [7.687, 6.183, 21.896], [2.446, 9.683, 21.91], [9.164, 9.682, 20.512], [7.858, 4.366, 18.308], [4.001, 9.46, 16.083], [6.439, 2.682, 20.306], [1.138, 2.72, 18.143], [2.149, 0.473, 17.331], [7.961, 1.256, 18.568], [7.687, 2.68, 21.895], [3.595, 7.933, 22.325], [5.026, 4.435, 20.79], [4.075, 4.332, 16.867], [6.678, 6.075, 18.213], [1.192, 2.677, 20.327], [3.91, 2.684, 20.51], [5.046, 8.58, 14.457], [4.118, 1.011, 16.939], [6.653, 7.67, 15.001], [5.025, 7.937, 20.788], [5.027, 0.935, 20.789], [9.107, 8.278, 15.306], [1.15, 7.934, 22.286], [8.833, 4.43, 22.327], [9.811, 4.678, 14.765], [10.28, 7.933, 20.811], [10.074, 2.253, 16.927], [10.593, 0.956, 18.804], [10.316, 7.824, 18.652], [1.151, 0.935, 22.286], [8.837, 0.93, 22.328], [2.167, 8.159, 17.955], [9.165, 6.182, 20.517], [3.594, 4.434, 22.324], [3.275, 4.157, 15.021], [6.213, 0.139, 11.95], [8.213, 6.006, 16.517], [2.045, 10.456, 13.211], [9.331, 10.013, 15.736], [9.339, 1.117, 17.785], [3.235, 2.773, 14.288], [0.772, 6.826, 15.919], [0.595, 9.527, 15.799], [3.966, 5.638, 13.671], [6.328, 0.259, 16.451], [1.35, 5.119, 14.958], [2.559, 1.108, 12.22], [2.311, 8.35, 11.701], [2.182, 0.028, 15.21], [0.969, 4.386, 16.732], [3.438, 1.502, 15.082]]}, "run_times": ["melt and quench of 2 cells with the learned potential PET-MAD, 64 runs (160 atoms): 2,148 to 7,943 s each on 4 vCPUs (AMD EPYC, Intel Xeon).", "r²SCAN relaxation, 126 runs (160 atoms): 101 to 791 s each on 16 vCPUs (AMD EPYC, Intel Xeon).", "HSE06 single point, 4 runs (160 atoms): 426 to 880 s each on 16 vCPUs (AMD EPYC, Intel Xeon)."]}